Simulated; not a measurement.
{"formula": "Ca5P4", "space_group": "Cmce", "property": "electric field gradients and quadrupole couplings", "method": {"name": "r²SCAN", "program": "dft", "known_error": "In our tests on 74 crystals, 83 quadrupole couplings of various elements lay typically 10% from the measured ones, and within 25% four times in five, though small ones can be far off."}, "notes": ["The gradients are for atoms at rest. Vzz is the tensor's principal value of largest size. A coupling is the size of eQVzz/h, for the isotope's tabulated quadrupole moment Q (Stone, IAEA, INDC(NDS)-0833, 2021). A site's number counts its element's sites in the structure's order."], "caution": "Some of these results are doubtful; see the notes after them.", "structure": {"cell": {"a": 14.908, "b": 7.499, "c": 7.533}, "sites": [["Ca", "4a", 0, 0, 0], ["Ca", "16g", 0.147, 0.1688, 0.3364], ["P", "8d", 0.1962, 0, 0], ["P", "8f", 0, 0.1076, 0.6073]], "relaxed_in": "r²SCAN", "starting_structure": "a calculated one from the Open Quantum Materials Database"}, "values": {"sites": {"Ca1": {"Vzz_1e21_V_per_m2": -3.01, "asymmetry": 0.07, "Vzz_axis": "along a (towards a neighbouring P)", "isotope": "43Ca", "quadrupole_coupling_size_MHz": 2.97, "highest_NQR_line_MHz": 0.636}, "Ca2": {"Vzz_1e21_V_per_m2": -3.45, "asymmetry": 0.31, "Vzz_axis": "at 21° to its shortest bond (to P)", "isotope": "43Ca", "quadrupole_coupling_size_MHz": 3.4, "highest_NQR_line_MHz": 0.722}, "P1": {"Vzz_1e21_V_per_m2": -0.6, "asymmetry": 0.84}, "P2": {"Vzz_1e21_V_per_m2": 12.1, "asymmetry": 0.02}}}, "ground_state": {"method": "r²SCAN", "program": "dft", "energy_above_hull_meV_per_atom": 0, "magnetic_order": "none"}, "notes_on_the_results": {"notes": ["Where the asymmetry is near 1, Vzz's sign and axis say little.", "The remaining notes are on the crystal's structure and ground state.", "At its size, the gap in r²SCAN is typically 20 to 40% too narrow, by our tests, and can be under half the real one."]}, "run_times": {"this_property": ["r²SCAN single point with electric field gradients (18 atoms, 90 k-points): 18 s on 4 vCPUs (AMD EPYC)."]}}